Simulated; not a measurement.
{"formula": "CaRh2Ge2", "space_group": "I4/mmm", "property": "electric field gradients and quadrupole couplings", "method": {"name": "r²SCAN", "program": "dft", "known_error": "In our tests on 74 crystals, 83 quadrupole couplings of various elements lay typically 10% from the measured ones, and within 25% four times in five, though small ones can be far off."}, "notes": ["The gradients are for atoms at rest. Vzz is the tensor's principal value of largest size. A coupling is the size of eQVzz/h, for the isotope's tabulated quadrupole moment Q (Stone, IAEA, INDC(NDS)-0833, 2021)."], "caution": "Some of these results are doubtful; see the notes after them.", "structure": {"cell": {"a": 4.141, "c": 10.425}, "sites": [["Ca", "2a", 0, 0, 0], ["Rh", "4d", 0, 0.5, 0.25], ["Ge", "4e", 0, 0, 0.3732]], "relaxed_in": "r²SCAN", "starting_structure": "a calculated one from the Materials Project"}, "values": {"sites": {"Ca": {"Vzz_1e21_V_per_m2": -2.03, "asymmetry": 0.0, "Vzz_axis": "along c", "isotope": "43Ca", "quadrupole_coupling_size_MHz": 2.0, "highest_NQR_line_MHz": 0.429}, "Rh": {"Vzz_1e21_V_per_m2": -0.26, "asymmetry": 0.0}, "Ge": {"Vzz_1e21_V_per_m2": 4.42, "asymmetry": 0.0, "isotope": "73Ge", "quadrupole_coupling_size_MHz": 20.9, "highest_NQR_line_MHz": 3.49}}}, "ground_state": {"method": "r²SCAN", "program": "dft", "energy_above_hull_meV_per_atom": 0, "magnetic_order": "none"}, "notes_on_the_results": {"notes": ["At Rh and Ge, a coarser mesh of k-points may change the gradient by up to a quarter, or by 0.04 × 10²¹ V/m² where it is small."]}, "run_times": {"this_property": ["r²SCAN single point with electric field gradients, 2 runs (5 atoms): 16 s (2,025 k-points) and 30 s (4,608 k-points) on 4 vCPUs (AMD EPYC)."]}}